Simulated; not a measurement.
{"formula": "CsYMnS3", "space_group": "Cmcm", "property": "relaxed structure and formation energy", "method": {"name": "r²SCAN+rVV10", "program": "dft"}, "notes": ["A learned potential took the relaxation's first steps, and DFT finished it. No distortion of lower symmetry was looked for, except any that an order of spins or orbitals brings, so the crystal may be unstable against one.", "The hull is built from a list of measured and predicted phases of these elements, in the same method. Most of those were relaxed by a learned potential and then loosely by DFT, which in a few left the potential's cell as it was.", "In our tests the cohesive energies of 22 transition metals missed by 0.4 eV per atom on average, and a compound carries its elements' errors in proportion.", "A label such as S1 counts that element's sites, in the structure's order.", "Our list of phases has no other structure of this formula, so none was compared.", "Its gap is called direct or indirect in the zone of the magnetic cell, which is twice as large as the crystal's primitive cell and folds its bands.", "Without a U, the gap in r²SCAN+rVV10 of a compound with moments on an open d shell can be several times too narrow.", "r²SCAN+rVV10 can choose the wrong magnetic order, or give one to a crystal that really has none."], "structure": {"cell": {"a": 4.026, "b": 15.242, "c": 10.645}, "sites": [["Cs", "4c", 0, 0.2628, 0.25], ["Y", "4a", 0, 0, 0], ["Mn", "4c", 0, 0.5409, 0.25], ["S", "4c", 0, 0.9518, 0.25], ["S", "8f", 0, 0.3837, 0.5573]], "relaxed_in": "r²SCAN+rVV10", "before_relaxation": {"source": "a calculated one, made by putting other elements into a structure from the Materials Project or the Crystallography Open Database and relaxing it with the learned potential PET-OMat", "space_group": "Cmcm", "cell": {"a": 4.083, "b": 15.554, "c": 10.711}, "sites": [["Cs", "4c", 0, 0.2624, 0.25], ["Y", "4a", 0, 0, 0], ["Mn", "4c", 0, 0.5394, 0.25], ["S", "4c", 0, 0.9514, 0.25], ["S", "8f", 0, 0.387, 0.5594]]}}, "values": {"formation_energy_eV_per_atom": -1.84, "energy_above_hull_meV_per_atom": 0, "cohesive_energy_eV_per_atom": 4.81, "band_gap_eV": 2.07, "gap_is_direct": false, "least_direct_gap_eV": 2.11, "density_g_per_cm3": 3.79, "volume_Å3_per_atom": 27.22, "magnetic_order": "antiferromagnetic", "kind_of_order_is_decided_in_this_method": true, "net_moment_μB_per_formula_unit": 0.0, "dimensions_of_bonding": 3, "is_polar": false, "nearest_neighbours_Å": {"Mn–S": 2.35, "Y–S": 2.75, "Cs–S": 3.51}, "neighbours": {"Cs": "8 S (2 at 3.51, 4 at 3.64 and 2 at 3.76 Å)", "Y": "6 S (4 at 2.75 and 2 at 2.76 Å) [YS₆ octahedron, angles 86 to 94°]", "Mn": "4 S (2 at 2.35 and 2 at 2.43 Å) [MnS₄ tetrahedron, angles 106 to 121°]", "S1": "2 Mn at 2.43 Å (112° apart), 2 Y at 2.76 Å and 2 Cs at 3.51 Å", "S2": "1 Mn at 2.35 Å, 2 Y at 2.75 Å and 3 Cs (2 at 3.64 and 1 at 3.76 Å)"}, "shortest_distances_of_other_pairs_Å": {"Y–Mn": 3.39, "Cs–Mn": 3.94}, "lowest_mixture_of_other_formulas": [{"formula": "Cs2Mn3S4", "space_group": "Ibam", "share_of_atoms": 0.5, "formation_energy_eV_per_atom": -1.342, "structure_is_from": "the Materials Project"}, {"formula": "CsY3S5", "space_group": "Pnma", "share_of_atoms": 0.5, "formation_energy_eV_per_atom": -2.333, "structure_is_by_analogy": true}], "energy_above_that_mixture_meV_per_atom": -2}, "notes_on_the_results": {"notes": ["Through its 6 S, Y shares edges with 2 Y and 4 Mn, and corners with 2 Y (Y–S–Y 149°). Through its 4 S, Mn shares edges with 4 Y, and corners with 2 Mn (Mn–S–Mn 112°). That count leaves out Cs.", "The formation energy is relative to bcc Cs, hcp Y (ferromagnetic in r²SCAN+rVV10, unlike the real metal; the moments lower that metal by about 40 meV per Y atom), antiferromagnetic δ-Mn (lower in r²SCAN+rVV10 than its usual form) and orthorhombic S₈.", "The relaxed crystal is itself among the listed phases, one from OQMD."], "on_the_method": {"known_error": "On compounds with a large volume per atom in our tests, it missed measured formation enthalpies by 0.06 eV per atom and volumes by 1.7% on average. Its competing phases and elements may have used any of our builds. Put on one zero, their energies agreed within 0.13 meV per atom in nine of ten, but about one magnetic run in fifty ended in another state."}}, "run_times": {"relaxation_and_ground_state": ["r²SCAN+rVV10 single point, 4 runs (12 atoms, 48 k-points, spin-polarised): from 13 s to 24 s (light settings) on 4 vCPUs (Intel Xeon), summing to 70 s.", "r²SCAN+rVV10 single point, 9 runs (spin-polarised): from 10 s (24 atoms, 24 k-points, light settings) to 20 s (24 atoms, 60 k-points) on 16 vCPUs (Intel Xeon), summing to 2.0 min.", "r²SCAN+rVV10 relaxation, 2 runs (spin-polarised): 11 s (12 atoms, 48 k-points, 5 steps) and 22 s (24 atoms, 16 k-points, 4 steps) on 16 vCPUs (Intel Xeon).", "r²SCAN+rVV10 single point with band energies, 3 runs (24 atoms, 60 k-points, spin-polarised): from 30 s (bands at 10 k-points) to 82 s (bands at 69 k-points) on 16 vCPUs (Intel Xeon), summing to 2.9 min.", "Together these used 92 vCPU-minutes."]}}